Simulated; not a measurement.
{"formula": "NaF", "space_group": "Fm-3m", "property": "the electronic and static permittivities, Born charges and optical vibrations at Γ", "method": {"name": "the dielectric response, starting from the crystal as relaxed in revPBE", "program": "our DFT code", "run_in": "revPBE", "as_run": ["Our DFT code calculated the response to a field and the vibrations at Γ by perturbation theory in revPBE, for the relaxed crystal."], "by_quantity": ["birefringence: revPBE, of the electrons alone, at long wavelengths; in size", "refractive index: revPBE, of the electrons alone, at long wavelengths"], "in_general": "Perturbation theory gives the electronic permittivity and, except in most magnets, the Born charges. Where it can't take the ground state's functional, another stands in. Harmonic vibrations give the ions' part. Against measurements, r²SCAN's electronic permittivity was typically 5% off (HSE06's 2%), at worst 31% high or 66% low, and the top frequency 3%. Across 120 crystals, r²SCAN's static permittivity was typically 4% off below 20, and 21% above. Our DFT code gives the electrons' response and force constants. A repeat uses VASP. Our own scripts take slopes where runs give only forces or Berry phases, impose symmetry and sum rules, find the modes, and apply Gonze and Lee's formulas."}, "notes": ["Our DFT code calculated the response to a field and the vibrations at Γ by perturbation theory in revPBE, for the relaxed crystal."], "structure": {"cell": {"a": 4.802}, "sites": [["Na", "4a", 0, 0, 0], ["F", "4b", 0.5, 0.5, 0.5]], "relaxed_in": "revPBE", "starting_structure": "a measured one from the Crystallography Open Database"}, "values": {"electronic_permittivity": 1.82, "static_permittivity": 6.4, "refractive_index": 1.35, "birefringence": 0, "lowest_optical_vibration_at_Γ_in_cm⁻¹": 199, "highest_vibration_at_Γ_without_the_longitudinal_shift_in_cm⁻¹": 199, "highest_vibration_at_Γ_with_the_longitudinal_shift_in_cm⁻¹": 373}, "notes_on_the_results": {"notes": ["Electronic permittivity ε∞, with the ions held: 1.82. Well below the gap and above the vibrations, the mean gives a refractive index of 1.350.", "Born charges in e, as means over directions: Na +1.03, F −1.03.", "Static permittivity, with the ions free and the cell held: 6.40. The ions' part comes from the vibration at 199 cm⁻¹, whose kinetic energy is 55% F and 45% Na.", "Optical vibrations at Γ, without the longitudinal shift, in cm⁻¹: 199* (×3). Those marked * are infrared-active. With the field that a long polar wave brings, the highest frequency in any direction is 373 cm⁻¹."]}, "run_times": {"this_calculation": ["Our DFT code, revPBE DFPT Γ-point phonons, permittivity and Born charges with their ground state (2 atoms, 7×7×7 k-mesh): 6 s on 4 vCPUs (Intel Xeon)."]}}